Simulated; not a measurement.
{"formula": "Sr2RuO4", "space_group": "I4/mmm", "property": "relaxed structure and ground state", "method": {"name": "B3LYP", "program": "dft", "in_general": "The crystal is relaxed with density functional theory in a plane-wave PAW code, using B3LYP, a hybrid functional that was fitted to molecules, with a fifth of exact exchange, with spin. DFT starts from a learned potential's guess (PET-MAD or PET-OMat) where that lies near the starting structure, and from the starting structure too where the guess goes far. A few collinear magnetic orders are tried wherever a moment survives, and the relaxation keeps the starting symmetry unless such an order lowers it. All this is at 0 K, for perfectly ordered crystals, without zero-point energy, spin–orbit coupling, a Hubbard U or long-range dispersion forces. Here r²SCAN relaxes each crystal first and searches its magnetic orders. B3LYP then relaxes it again on a coarser k-mesh, and its energy is corrected to the usual mesh by the change that r²SCAN shows between the two. In HSE06, where we tested it, that leaves an error of about 2 meV per atom in an insulator, and up to 20 in a metal. Where both functionals give a crystal no moments and a gap of over 0.15 eV, and r²SCAN shows that the coarser mesh displaces its structure, that is corrected in the same way."}, "caution": "Some of these results are doubtful; see the notes after them.", "structure": {"cell": {"a": 3.914, "c": 12.857}, "sites": [["Sr", "4e", 0, 0, 0.352], ["Ru", "2a", 0, 0, 0], ["O", "4c", 0, 0.5, 0], ["O", "4e", 0, 0, 0.1617]], "relaxed_in": "B3LYP", "starting_structure": "a measured one from the Crystallography Open Database", "before_relaxation": {"space_group": "I4/mmm", "cell": {"a": 3.871, "c": 12.702}, "sites": [["Sr", "4e", 0, 0, 0.3538], ["Ru", "2a", 0, 0, 0], ["O", "4c", 0, 0.5, 0], ["O", "4e", 0, 0, 0.163]]}}, "values": {"volume_Å3_per_atom": 14.07, "density_g_per_cm3": 5.74, "formation_energy_eV_per_atom": -2.344, "band_gap_eV": 1.85, "least_direct_gap_eV": 1.85, "magnetic_order": "antiferromagnetic", "net_spin_moment_μB_per_formula_unit": 0.0, "largest_atomic_spin_moment_μB": 1.01}, "measured": ["Measured at an unlisted temperature: a = 3.871 Å and c = 12.702 Å (Miwa et al., Journal of the European Ceramic Society, 2007; COD 1542588). The relaxed volume is 3.5% larger. In the measured cell, the relaxed fractional coordinates put every atom within 0.03 Å of its measured place."], "notes_on_the_results": {"notes": ["Relaxed Sr₂RuO₄: space group I4/mmm, 7 atoms in the primitive cell, 14.07 Å³ per atom, 5.74 g/cm³", "Neighbours: Sr has 9 O (1 at 2.45, 4 at 2.73 and 4 at 2.77 Å). Ru has 6 O (4 at 1.96 and 2 at 2.08 Å) [RuO₆ octahedron]. O1 has 2 Ru at 1.96 Å (180° apart) and 4 Sr at 2.73 Å. O2 has 1 Ru at 2.08 Å and 5 Sr (1 at 2.45 and 4 at 2.77 Å). The shortest Sr–Ru distance is 3.36 Å, Sr–Sr 3.81 Å and Ru–Ru 3.91 Å.", "Formation energy: −2.344 eV per atom, from fcc Sr (space group Fm-3m), hcp Ru (space group P6_3/mmc) and O₂ molecules.", "Magnetism: antiferromagnetic, with no net moment. Spins are opposed in all of the Ru–Ru pairs at 3.91 Å and in none at 5.53 Å. The spins form alternating (110) layers, 2.8 Å apart. The pairs that O bridges at over 140° are Ru–O–Ru at 3.91 Å (180°), all opposed. The moments within atomic spheres, whose radii are about 0.4 of each atom's shortest bond and so grow with it, are Ru ±1.01, O1 ±0.13 μB. r²SCAN's lowest order has no gap, so the orders were also searched in r²SCAN with a U, and its best with opposed spins was then relaxed in B3LYP, as were parallel spins. In B3LYP it lies 99 meV per Ru below them, give or take 140 on these k-meshes, which is too little to rank them. Only one of the two has a gap, so they may differ in the state of their orbitals and not just in the coupling of their spins. So that difference isn't given as the energy between orders. In r²SCAN itself, the best order with opposed spins lies 2.1 meV per Ru above parallel spins.", "The d or f electrons can settle in several states. Started from orbitals that a U had ordered, they end 6 meV per atom lower than from the usual start, before B3LYP moves any atom, and that state is given. The U itself isn't in the result.", "This state shifts atoms by up to 0.04 Å, which is averaged out in the structure above. Before that averaging, Ru has 6 O (2 at 1.92, 2 at 2.00 and 2 at 2.08 Å).", "B3LYP began from r²SCAN's result, and ran on a coarser k-mesh. r²SCAN makes this crystal a metal, unlike B3LYP, so it can't correct the energy for that mesh, which may leave it off by a few meV per atom.", "r²SCAN had relaxed the crystal to 13.72 Å³ per atom.", "Band gap (B3LYP): 1.85 eV, direct. That is in the zone of the magnetic cell, which is twice as large as the crystal's primitive cell and folds its bands. On this structure r²SCAN's gap is 0.07 eV, and direct."]}, "run_times": {"this_calculation": ["r²SCAN single point, 13 runs: from 3 s (7 atoms, 243 k-points, light settings) to 4.5 min (14 atoms, 100 k-points, spin-polarised) on 4 vCPUs, summing to 8.1 min.", "r²SCAN single point, 9 runs (spin-polarised): from 12 s (14 atoms, 144 k-points, light settings) to 71 s (28 atoms, 400 k-points) on 16 vCPUs, summing to 4.9 min.", "r²SCAN relaxation, 3 runs (spin-polarised): from 36 s (7 atoms, 400 k-points, 7 steps) to 87 s (28 atoms, 120 k-points, 6 steps) on 16 vCPUs, summing to 3.2 min.", "r²SCAN+U single point, 14 runs: from 5 s (7 atoms, 243 k-points, light settings) to 56 s (7 atoms, 972 k-points, spin-polarised) on 4 vCPUs (Intel Xeon), summing to 5.2 min.", "r²SCAN+U single point, 2 runs (14 atoms, spin-polarised): 9 s (144 k-points, light settings) and 22 s (200 k-points) on 16 vCPUs (AMD EPYC).", "r²SCAN+U search for the lowest filling of the orbitals, 2 runs (spin-polarised, light settings): 8 s (14 atoms, 3×3×3 k-mesh) and 87 s (7 atoms, 32 k-points) on 4 vCPUs (Intel Xeon).", "B3LYP single point, 9 runs (spin-polarised): from 93 s (7 atoms, 200 k-points) to 7.0 min (14 atoms, 100 k-points) on 16 vCPUs, summing to 35 min.", "PBEsol+U single point, 17 runs (spin-polarised): from 3 s (7 atoms, 32 k-points) to 30 s (14 atoms, 3×3×3 k-mesh) on 4 vCPUs, summing to 3.0 min.", "PBEsol+U search for the lowest filling of the orbitals, 4 runs (spin-polarised, light settings): from 22 s (7 atoms, 32 k-points) to 3.7 min (14 atoms, 3×3×3 k-mesh) on 4 vCPUs, summing to 7.5 min.", "B3LYP relaxation, 4 runs (spin-polarised): from 9.1 min (7 atoms, 200 k-points, 6 steps) to 26 min (14 atoms, 100 k-points, 5 steps) on 16 vCPUs, summing to 62 min.", "r²SCAN single point with band energies, 4 runs (14 atoms, 504 k-points, spin-polarised): from 63 s (bands at 8 k-points) to 1.8 min (bands at 346 k-points) on 16 vCPUs, summing to 5.3 min.", "B3LYP single point with band energies (14 atoms, 36 k-points, bands at 4 k-points, spin-polarised): 3.7 min on 16 vCPUs (Intel Xeon).", "Together these used 32 vCPU-hours."]}}